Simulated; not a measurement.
{"subject": "A step of wet etching: the Ti–N bond of Ti(OH)₃–NH₂, attacked in water by H₂O₂, keeping its O–O bond, with 3 further water molecules", "context": "The cluster is a free molecule that stands for one site of the oxidised surface of a nitride of Ti, with no lattice to hold it. A metal starts with at most four neighbours here, fewer than it has in many solids, and so may react far more easily than its film. Its levels include its uptake of water, which is taken to be fast, so they aren't like for like with a nonmetal's. It can take up only the case's own few waters, which it shares with any second metal, so it may still have too few. The etchant is met in peroxide baths. Clusters and etchants are crossed systematically, so this needn't be a workable etch, and one step's rate isn't a film's etch rate.", "cluster_smiles": "[OH][Ti:1]([OH])([OH])[NH2:2]", "etchant_smiles": "[OH:3]O", "numbered_atoms": "1 is the centre, 2 leaves it, and 3 or an atom like it attacks. Protons on N, O, S and halogens are free to move, so the names are of the starting forms.", "total_charge": 0, "method": {"search": "A learned potential (OrbMol-v2), with a correction for the solvent that we fitted to DFT, searched at random for the complexes, intermediates and saddles, with protons passing directly or by way of the other molecules. It kept only paths on which the named etchant breaks the named bond, though a water may bind the centre too, and which leave the cluster's other bonds whole. So an attack by another of the molecules, on another bond or on a capping group may be faster. Most of that search ran on a quicker network that we taught to copy the potential, which then refined the lowest. A second search tried more of the waters on each metal, and other ways of sharing them and their protons, at the minima and saddles of the likelier paths, and a third did so again at those that then seemed to decide the barrier. DFT converged those that seemed clearly lower, and ωB97M-V chose among them. B3LYP-D4 binds each of a metal's ligands about 10 kJ/mol more weakly than ωB97M-V. That, and its liking for H₃O⁺, were then allowed for in choosing those forms, the paths and the side wells. All structures are closed shells, so no path by way of radicals, or of the solid's own electrons and holes, was searched.", "structures_and_vibrations": "B3LYP-D4 in PySCF, in a C-PCM continuum of water with SMD's radii (but at least 2 Å for metals), then converged the lowest candidates, followed each saddle downhill to both its ends by relaxations in short steps, and gave the vibrations, by differences of its forces. Its basis is def2-SVP on H to F, and def2-TZVP on heavier atoms without the main groups' f functions, with diffuse functions on N, chalcogens and halogens. Every structure, vibration and energy here is from DFT or beyond. ", "energies": "Final energies are single points by PySCF, in the def2-TZVPD basis with density fitting, in SMD's continuum of water at 25 °C, with SMD18's radii for Br and I and at least 2 Å for each metal. Elements past Kr have def2's scalar-relativistic core potentials, and there is no other relativity, no spin–orbit coupling and no counterpoise correction. The second continuum is C-PCM, with 1.2 times the van der Waals radii (1.32 Å for H, and at least 2.4 Å for metals) and no surface tensions. The values in a vacuum are on the same structures. There most ions with two or more negative charges don't bind their last electrons, which only the basis holds in. CCSD(T) is a composite estimate of its basis limit in a vacuum, with ωB97M-V's solvation energy added: Hartree–Fock in quadruple zeta, MP2's correlation extrapolated from triple and quadruple zeta (both by PySCF), and Psi4's DLPNO-CCSD(T) less its local MP2 in triple zeta, with its normal cut-offs, but for a tight one on pairs and looser ones on triples. The bases are jun-cc-pV(n+d)Z for H, B to F and Al to Cl, cc-pwCVnZ for the d block, and aug-cc-pwCVnZ less its highest diffuse shell for the heavier p block, with core potentials from Cu on. The d block's outer cores and the heavier p block's d shells are correlated, and other cores are frozen. On 14 small reactions of ours, the local approximation was 0.014 eV (0.6% of their mean size) from canonical CCSD(T) on average, and at most 0.04 eV (3%), and bound every complex a little too weakly.", "charges_and_bond_orders": "Charges, Wiberg's bond orders (both in intrinsic atomic orbitals) and frontier levels are ωB97M-V's in SMD. Atoms are numbered by their lines in that point's own structure, and angles are in degrees.", "free_energies": "A free energy adds to each method's energy the zero-point and thermal terms of a rigid rotor and harmonic oscillator, with Grimme's free-rotor entropy for soft modes, at 1 mol/L. Each state is the lowest arrangement that was found for it, with no symmetry number or entropy of conformers, so values are for one bond. Changes of conformer and of hydrogen bonds, the moves of protons away from an intermediate's centre or within the reactants' and products' complexes, and a metal's uptake of water are all taken to be fast.", "barriers_and_rates": "The barrier is the largest rise in free energy along the path, from the separate reactants, their complex, or any intermediate that is reached before that rise's top. B3LYP-D4, with estimated thermal terms, judges which minima off the path are so reached. But where such a minimum seemed deep enough to raise the barrier, and its way in lay within about 30 kJ/mol of that top, ωB97M-V at 25 °C settles it for all methods. Every method's barrier is along the path that is lowest by ωB97M-V, which needn't be its own lowest. Rates are Eyring's, with no tunnelling or recrossing. The continuum is that of pure water at 25 °C at every temperature, which is a rough stand-in for a hot or concentrated bath, and its own entropy is counted in the energy. Bringing molecules together costs a gas's entropy here, so a barrier from the separate reactants probably grows too fast with temperature, by roughly 15 kJ/mol in 100 K, and these rates give no reliable activation energy."}, "known_errors": "These calculations missed their check against measurements, in every method. On 31 measured rates of molecules in water, ωB97M-V's barriers are 13 kJ/mol (17%) off on average, which is over a hundredfold in rate. It orders 49 of 53 clearly different pairs of molecules' rates rightly, but its differences are about as far off as the measured ones are large. Against 19 etch rates of Si, Ge and their compounds, each taken as one site's barrier, it's 27 kJ/mol (30%) off, and orders only 16 of 21 clear pairs rightly, so it doesn't predict selectivities. Its 22 activation energies are 30 kJ/mol (51%) too low on average. No molecule tested an oxidation, fluoride's attack on Si, or any bond of Si or Ge but Si–O, and nothing tested HfO₂, ZrO₂, a low-k film or any III–V compound but AlN. For metals, ωB97M-V's barriers are 15 kJ/mol (29%) too low on average for eight exchanges on dissolved Al and Ga. Against nine etch rates of metals' oxides they are 44 (54%) too low, and order only 8 of 14 clear pairs rightly. In our own tests, three new searches in place of the one, with an earlier and less thorough way of following them up, moved 102 barriers by 4 kJ/mol (6%) on average, 13 of them by over 10, and by at most 26. Converging and vibrating the structures again in a triple-zeta basis on every atom moved 21 smaller cases' barriers by 1.2 kJ/mol (1.4%) on average, and by at most 4. The forces leave out the grid's response. Adding it, on a finer grid, moved 34 structures' free energies by 0.3 kJ/mol on average (0.4% of a typical barrier), and by at most 3.", "separate_reactants": {"about": "The zero of every level is the cluster alone at 1 mol/L, and the etchant together with its waters at 1 mol/L, each in the continuum. The cluster's form has NH₃(Ti) and O(Ti) in place of the named form's NH₂(Ti) and OH(Ti), since none was found that is clearly lower by ωB97M-V. Its metal has taken up no more water there, so the other levels include any that it then binds.", "cluster": {"centre": "Ti2", "centre's_charge": 1.43, "centre's_neighbours": [{"atoms": "Ti2–N1", "group": "NH₃, which leaves", "length_ang": 2.144, "bond_order": 0.42, "charge": -0.8, "hydrogen_bonds_accepted": 0}, {"atoms": "Ti2–O3", "group": "OH", "length_ang": 1.855, "bond_order": 0.87, "charge": -0.86, "hydrogen_bonds_accepted": 0, "angle_from_the_leaving_atom": 107}, {"atoms": "Ti2–O4", "group": "O", "length_ang": 1.659, "bond_order": 1.81, "charge": -0.78, "hydrogen_bonds_accepted": 0, "angle_from_the_leaving_atom": 105}, {"atoms": "Ti2–O5", "group": "OH", "length_ang": 1.855, "bond_order": 0.87, "charge": -0.86, "hydrogen_bonds_accepted": 0, "angle_from_the_leaving_atom": 107}], "highest_filled_eV": -11.092, "lowest_empty_eV": 0.663}, "etchant_with_its_waters": {"molecules": "H₂O₂ + 3 H₂O", "highest_filled_eV": -10.452}}, "mechanism": "binding first: the metal takes a new group, beside its waters or in place of one, and the bond breaks afterwards", "lowest_path_found": [{"point": "the reactants' complex", "molecules": "TiH₉NO₅ + H₂O₂ + H₂O", "free_energy_at_25_C_kJ_per_mol": {"ωB97M-V": -8.3, "PBE0-D3(BJ)": -1.4, "r²SCAN-D4": -13.0, "LC-ωPBE-D3(BJ)": -3.4, "ωB97M-V in C-PCM": -16.1}, "energy_without_thermal_terms_by_ωB97M-V_kJ_per_mol": -72.6, "centre": "Ti2", "centre's_charge": 1.37, "centre's_neighbours": [{"atoms": "Ti2–N5", "group": "NH₃, which leaves", "length_ang": 2.245, "bond_order": 0.33, "charge": -0.79, "hydrogen_bonds_accepted": 0}, {"atoms": "Ti2–O1", "group": "OH", "length_ang": 1.911, "bond_order": 0.74, "charge": -0.83, "hydrogen_bonds_accepted": 1, "angle_from_the_leaving_atom": 89}, {"atoms": "Ti2–O3", "group": "OH", "length_ang": 1.936, "bond_order": 0.68, "charge": -0.84, "hydrogen_bonds_accepted": 1, "angle_from_the_leaving_atom": 155}, {"atoms": "Ti2–O4", "group": "O", "length_ang": 1.656, "bond_order": 1.89, "charge": -0.72, "hydrogen_bonds_accepted": 0, "angle_from_the_leaving_atom": 96}, {"atoms": "Ti2–O8", "group": "OH₂", "length_ang": 2.274, "bond_order": 0.23, "charge": -0.72, "hydrogen_bonds_accepted": 0, "angle_from_the_leaving_atom": 77}, {"atoms": "Ti2–O9", "group": "OH₂", "length_ang": 2.486, "bond_order": 0.14, "charge": -0.78, "hydrogen_bonds_accepted": 0, "angle_from_the_leaving_atom": 79}]}, {"point": "held point 1", "what": "No lower saddle was found for this part, in which Ti2–O6 forms. In its place this is the structure relaxed with Ti2–O6 held apart, from which DFT falls to the bonded side when it's let go.", "force_left_on_that_bond_eV_per_ang": 0.07, "free_energy_at_25_C_kJ_per_mol": {"ωB97M-V": 0.5, "PBE0-D3(BJ)": 0.3, "r²SCAN-D4": -7.1, "LC-ωPBE-D3(BJ)": 2.5, "ωB97M-V in C-PCM": -5.4}, "energy_without_thermal_terms_by_ωB97M-V_kJ_per_mol": -59.5, "centre": "Ti2", "centre's_charge": 1.4, "centre's_neighbours": [{"atoms": "Ti2–N5", "group": "NH₃, which leaves", "length_ang": 2.197, "bond_order": 0.36, "charge": -0.8, "hydrogen_bonds_accepted": 0}, {"atoms": "Ti2–O1", "group": "OH", "length_ang": 1.905, "bond_order": 0.75, "charge": -0.83, "hydrogen_bonds_accepted": 1, "angle_from_the_leaving_atom": 87}, {"atoms": "Ti2–O3", "group": "OH₂", "length_ang": 2.194, "bond_order": 0.28, "charge": -0.74, "hydrogen_bonds_accepted": 0, "angle_from_the_leaving_atom": 77}, {"atoms": "Ti2–O4", "group": "O", "length_ang": 1.653, "bond_order": 1.89, "charge": -0.73, "hydrogen_bonds_accepted": 0, "angle_from_the_leaving_atom": 109}, {"atoms": "Ti2–O6", "group": "OH(O)", "length_ang": 3.638, "bond_order": 0, "charge": -0.46, "hydrogen_bonds_accepted": 0, "angle_from_the_leaving_atom": 74}, {"atoms": "Ti2–O8", "group": "OH", "length_ang": 1.925, "bond_order": 0.68, "charge": -0.85, "hydrogen_bonds_accepted": 1, "angle_from_the_leaving_atom": 136}]}, {"point": "intermediate 1", "what": "an intermediate with the bond whole, and a new group other than water on the metal", "molecules": "TiH₉NO₆ + 2 H₂O", "free_energy_at_25_C_kJ_per_mol": {"ωB97M-V": -6.7, "PBE0-D3(BJ)": -1.0, "r²SCAN-D4": -13.8, "LC-ωPBE-D3(BJ)": -1.7, "ωB97M-V in C-PCM": -16.9}, "energy_without_thermal_terms_by_ωB97M-V_kJ_per_mol": -72.1, "centre": "Ti2", "centre's_charge": 1.37, "centre's_neighbours": [{"atoms": "Ti2–N5", "group": "NH₃, which leaves", "length_ang": 2.221, "bond_order": 0.34, "charge": -0.79, "hydrogen_bonds_accepted": 0}, {"atoms": "Ti2–O1", "group": "OH", "length_ang": 1.914, "bond_order": 0.73, "charge": -0.84, "hydrogen_bonds_accepted": 1, "angle_from_the_leaving_atom": 87}, {"atoms": "Ti2–O3", "group": "OH₂", "length_ang": 2.198, "bond_order": 0.28, "charge": -0.73, "hydrogen_bonds_accepted": 0, "angle_from_the_leaving_atom": 78}, {"atoms": "Ti2–O4", "group": "O", "length_ang": 1.654, "bond_order": 1.89, "charge": -0.72, "hydrogen_bonds_accepted": 0, "angle_from_the_leaving_atom": 100}, {"atoms": "Ti2–O6", "group": "OH(O)", "length_ang": 2.639, "bond_order": 0.1, "charge": -0.44, "hydrogen_bonds_accepted": 0, "angle_from_the_leaving_atom": 76}, {"atoms": "Ti2–O8", "group": "OH", "length_ang": 1.942, "bond_order": 0.66, "charge": -0.85, "hydrogen_bonds_accepted": 1, "angle_from_the_leaving_atom": 150}]}, {"point": "saddle 1", "what": "Between the two ends of its descents, H19 moves from O6 to O10 and H20 moves from O10 to O8.", "unstable_mode_per_cm": "971i", "that_mode_mostly_changes": ["O10–H19", "O6–H19", "O10–H20", "O8–H20"], "free_energy_at_25_C_kJ_per_mol": {"ωB97M-V": 20.3, "PBE0-D3(BJ)": 19.0, "r²SCAN-D4": 1.5, "LC-ωPBE-D3(BJ)": 18.6, "ωB97M-V in C-PCM": 13.0}, "energy_without_thermal_terms_by_ωB97M-V_kJ_per_mol": -31.7, "centre": "Ti2", "centre's_charge": 1.38, "centre's_neighbours": [{"atoms": "Ti2–N5", "group": "NH₃, which leaves", "length_ang": 2.197, "bond_order": 0.38, "charge": -0.79, "hydrogen_bonds_accepted": 0}, {"atoms": "Ti2–O3", "group": "OH", "length_ang": 1.886, "bond_order": 0.81, "charge": -0.82, "hydrogen_bonds_accepted": 1, "angle_from_the_leaving_atom": 90}, {"atoms": "Ti2–O4", "group": "O", "length_ang": 1.649, "bond_order": 1.93, "charge": -0.69, "hydrogen_bonds_accepted": 0, "angle_from_the_leaving_atom": 98}, {"atoms": "Ti2–O6", "group": "OH(O)", "length_ang": 2.559, "bond_order": 0.12, "charge": -0.49, "hydrogen_bonds_accepted": 1, "angle_from_the_leaving_atom": 80}, {"atoms": "Ti2–O8", "group": "OH₂", "length_ang": 2.048, "bond_order": 0.45, "charge": -0.76, "hydrogen_bonds_accepted": 0, "angle_from_the_leaving_atom": 157}, {"atoms": "Ti2–O9", "group": "OH₂", "length_ang": 2.183, "bond_order": 0.29, "charge": -0.73, "hydrogen_bonds_accepted": 0, "angle_from_the_leaving_atom": 79}], "other_changing_bonds": [{"atoms": "O6–H19", "length_ang": 1.193, "bond_order": 0.44}, {"atoms": "O8–H20", "length_ang": 1.123, "bond_order": 0.51}, {"atoms": "O10–H19", "length_ang": 1.229, "bond_order": 0.42}, {"atoms": "O10–H20", "length_ang": 1.319, "bond_order": 0.33}]}, {"point": "intermediate 2", "what": "an intermediate with the bond whole, and a new group other than water on the metal", "molecules": "TiH₇NO₅ + 3 H₂O", "free_energy_at_25_C_kJ_per_mol": {"ωB97M-V": -12.4, "PBE0-D3(BJ)": -12.1, "r²SCAN-D4": -27.2, "LC-ωPBE-D3(BJ)": -7.5, "ωB97M-V in C-PCM": -20.7}, "energy_without_thermal_terms_by_ωB97M-V_kJ_per_mol": -74.2, "centre": "Ti2", "centre's_charge": 1.4, "centre's_neighbours": [{"atoms": "Ti2–N5", "group": "NH₃, which leaves", "length_ang": 2.217, "bond_order": 0.35, "charge": -0.8, "hydrogen_bonds_accepted": 0}, {"atoms": "Ti2–O1", "group": "OH₂", "length_ang": 2.17, "bond_order": 0.3, "charge": -0.74, "hydrogen_bonds_accepted": 0, "angle_from_the_leaving_atom": 77}, {"atoms": "Ti2–O3", "group": "OH", "length_ang": 1.907, "bond_order": 0.74, "charge": -0.84, "hydrogen_bonds_accepted": 1, "angle_from_the_leaving_atom": 87}, {"atoms": "Ti2–O4", "group": "O", "length_ang": 1.663, "bond_order": 1.79, "charge": -0.72, "hydrogen_bonds_accepted": 1, "angle_from_the_leaving_atom": 102}, {"atoms": "Ti2–O6", "group": "O(O)", "length_ang": 1.927, "bond_order": 0.71, "charge": -0.5, "hydrogen_bonds_accepted": 0, "angle_from_the_leaving_atom": 148}]}, {"point": "saddle 2", "what": "Between the two ends of its descents, Ti2–O6 goes from 2.07 to 1.94 Å and H22 moves from O6 to O10.", "unstable_mode_per_cm": "598i", "that_mode_mostly_changes": ["O10–H22", "O6–H22"], "free_energy_at_25_C_kJ_per_mol": {"ωB97M-V": -14.2, "PBE0-D3(BJ)": -22.5, "r²SCAN-D4": -45.6, "LC-ωPBE-D3(BJ)": -10.2, "ωB97M-V in C-PCM": -23.5}, "energy_without_thermal_terms_by_ωB97M-V_kJ_per_mol": -72.7, "note": "By ωB97M-V, with the thermal terms, it lies under a neighbouring minimum, and so is no barrier from that side.", "centre": "Ti2", "centre's_charge": 1.49, "centre's_neighbours": [{"atoms": "Ti2–N5", "group": "NH₃, which leaves", "length_ang": 2.242, "bond_order": 0.34, "charge": -0.77, "hydrogen_bonds_accepted": 0}, {"atoms": "Ti2–O1", "group": "OH", "length_ang": 1.905, "bond_order": 0.75, "charge": -0.84, "hydrogen_bonds_accepted": 1, "angle_from_the_leaving_atom": 79}, {"atoms": "Ti2–O3", "group": "OH", "length_ang": 1.874, "bond_order": 0.86, "charge": -0.84, "hydrogen_bonds_accepted": 0, "angle_from_the_leaving_atom": 80}, {"atoms": "Ti2–O4", "group": "OH", "length_ang": 1.958, "bond_order": 0.65, "charge": -0.85, "hydrogen_bonds_accepted": 1, "angle_from_the_leaving_atom": 155}, {"atoms": "Ti2–O6", "group": "OH(O)", "length_ang": 2.007, "bond_order": 0.49, "charge": -0.41, "hydrogen_bonds_accepted": 0, "angle_from_the_leaving_atom": 122}, {"atoms": "Ti2–O7", "group": "O(O)", "length_ang": 1.892, "bond_order": 0.76, "charge": -0.46, "hydrogen_bonds_accepted": 0, "angle_from_the_leaving_atom": 79}], "other_changing_bonds": [{"atoms": "O6–H22", "length_ang": 1.199, "bond_order": 0.43}, {"atoms": "O10–H22", "length_ang": 1.224, "bond_order": 0.41}]}, {"point": "intermediate 3", "what": "an intermediate with the bond whole, and a new group other than water on the metal", "molecules": "TiH₇NO₅ + 3 H₂O", "free_energy_at_25_C_kJ_per_mol": {"ωB97M-V": -53.9, "PBE0-D3(BJ)": -55.7, "r²SCAN-D4": -74.8, "LC-ωPBE-D3(BJ)": -48.3, "ωB97M-V in C-PCM": -61.5}, "energy_without_thermal_terms_by_ωB97M-V_kJ_per_mol": -120.8, "centre": "Ti2", "centre's_charge": 1.46, "centre's_neighbours": [{"atoms": "Ti2–N5", "group": "NH₃, which leaves", "length_ang": 2.21, "bond_order": 0.37, "charge": -0.77, "hydrogen_bonds_accepted": 0}, {"atoms": "Ti2–O1", "group": "OH", "length_ang": 1.892, "bond_order": 0.77, "charge": -0.83, "hydrogen_bonds_accepted": 1, "angle_from_the_leaving_atom": 82}, {"atoms": "Ti2–O3", "group": "OH", "length_ang": 1.888, "bond_order": 0.77, "charge": -0.84, "hydrogen_bonds_accepted": 1, "angle_from_the_leaving_atom": 82}, {"atoms": "Ti2–O4", "group": "OH₂", "length_ang": 2.16, "bond_order": 0.32, "charge": -0.72, "hydrogen_bonds_accepted": 0, "angle_from_the_leaving_atom": 152}, {"atoms": "Ti2–O6", "group": "O(O)", "length_ang": 1.874, "bond_order": 0.82, "charge": -0.45, "hydrogen_bonds_accepted": 0, "angle_from_the_leaving_atom": 81}, {"atoms": "Ti2–O7", "group": "O(O)", "length_ang": 1.86, "bond_order": 0.86, "charge": -0.44, "hydrogen_bonds_accepted": 0, "angle_from_the_leaving_atom": 127}]}, {"point": "saddle 3", "what": "Between the two ends of its descents, Ti2–N5 breaks.", "unstable_mode_per_cm": "170i", "that_mode_mostly_changes": ["Ti2–N5"], "free_energy_at_25_C_kJ_per_mol": {"ωB97M-V": -12.8, "PBE0-D3(BJ)": -8.8, "r²SCAN-D4": -34.1, "LC-ωPBE-D3(BJ)": -3.1, "ωB97M-V in C-PCM": -25.7}, "energy_without_thermal_terms_by_ωB97M-V_kJ_per_mol": -73.4, "centre": "Ti2", "centre's_charge": 1.44, "centre's_neighbours": [{"atoms": "Ti2–N5", "group": "NH₃, which leaves", "length_ang": 2.943, "bond_order": 0.09, "charge": -0.85, "hydrogen_bonds_accepted": 1}, {"atoms": "Ti2–O1", "group": "OH₂", "length_ang": 2.157, "bond_order": 0.31, "charge": -0.71, "hydrogen_bonds_accepted": 0, "angle_from_the_leaving_atom": 79}, {"atoms": "Ti2–O3", "group": "OH", "length_ang": 1.898, "bond_order": 0.76, "charge": -0.83, "hydrogen_bonds_accepted": 1, "angle_from_the_leaving_atom": 76}, {"atoms": "Ti2–O4", "group": "OH", "length_ang": 1.898, "bond_order": 0.76, "charge": -0.83, "hydrogen_bonds_accepted": 1, "angle_from_the_leaving_atom": 74}, {"atoms": "Ti2–O6", "group": "O(O)", "length_ang": 1.86, "bond_order": 0.85, "charge": -0.44, "hydrogen_bonds_accepted": 0, "angle_from_the_leaving_atom": 165}, {"atoms": "Ti2–O7", "group": "O(O)", "length_ang": 1.864, "bond_order": 0.84, "charge": -0.44, "hydrogen_bonds_accepted": 0, "angle_from_the_leaving_atom": 149}, {"atoms": "Ti2–O8", "group": "OH₂", "length_ang": 2.168, "bond_order": 0.31, "charge": -0.72, "hydrogen_bonds_accepted": 0, "angle_from_the_leaving_atom": 66}]}, {"point": "the products' complex", "molecules": "TiH₃O₅⁻ + NH₄⁺ + 3 H₂O", "free_energy_at_25_C_kJ_per_mol": {"ωB97M-V": -45.9, "PBE0-D3(BJ)": -57.2, "r²SCAN-D4": -70.0, "LC-ωPBE-D3(BJ)": -42.8, "ωB97M-V in C-PCM": -58.1}, "energy_without_thermal_terms_by_ωB97M-V_kJ_per_mol": -99.8, "centre": "Ti2", "centre's_charge": 1.48, "centre's_neighbours": [{"atoms": "Ti2–N5", "group": "NH₄, which leaves", "length_ang": 3.952, "bond_order": 0, "charge": -0.62, "hydrogen_bonds_accepted": 0}, {"atoms": "Ti2–O1", "group": "OH", "length_ang": 1.872, "bond_order": 0.81, "charge": -0.82, "hydrogen_bonds_accepted": 1}, {"atoms": "Ti2–O3", "group": "OH", "length_ang": 1.855, "bond_order": 0.85, "charge": -0.81, "hydrogen_bonds_accepted": 1}, {"atoms": "Ti2–O4", "group": "OH", "length_ang": 1.901, "bond_order": 0.73, "charge": -0.85, "hydrogen_bonds_accepted": 1}, {"atoms": "Ti2–O6", "group": "O(O)", "length_ang": 1.887, "bond_order": 0.75, "charge": -0.51, "hydrogen_bonds_accepted": 0}, {"atoms": "Ti2–O7", "group": "O(O)", "length_ang": 1.877, "bond_order": 0.77, "charge": -0.49, "hydrogen_bonds_accepted": 0}]}], "barrier": {"at_25_C_kJ_per_mol": {"ωB97M-V": 41.1, "PBE0-D3(BJ)": 46.9, "r²SCAN-D4": 40.8, "LC-ωPBE-D3(BJ)": 45.2, "ωB97M-V in C-PCM": 35.8}, "range_over_the_methods_kJ_per_mol": 11.1, "that_range_as_percent_of_ωB97M-V's_barrier": 27, "by_ωB97M-V_it_runs": "from intermediate 3 to saddle 3", "its_parts_by_ωB97M-V_kJ_per_mol": {"energy_in_a_vacuum": 53.5, "the_continuum": -6.1, "zero_point_energy": -5.3, "thermal_enthalpy": 0.8, "minus_T_times_entropy": -1.8}, "the_same_rise_by_the_structures'_B3LYP-D4_kJ_per_mol": 49.6}, "rates": [{"celsius": 25, "barrier_by_ωB97M-V_kJ_per_mol": 41.1, "log10_of_the_rate_per_second_with_1_mol_per_L_of_etchant": {"ωB97M-V": 5.6, "PBE0-D3(BJ)": 4.6, "r²SCAN-D4": 5.7, "LC-ωPBE-D3(BJ)": 4.9, "ωB97M-V in C-PCM": 6.5}}, {"celsius": 80, "barrier_by_ωB97M-V_kJ_per_mol": 40.8, "log10_of_the_rate_per_second_with_1_mol_per_L_of_etchant": {"ωB97M-V": 6.8, "PBE0-D3(BJ)": 6.0, "r²SCAN-D4": 6.9, "LC-ωPBE-D3(BJ)": 6.2, "ωB97M-V in C-PCM": 7.6}}], "net_reaction": {"about": "That bond's reaction with the neutral reagent, between separate molecules in the continuum with no explicit water, each at 1 mol/L but for water, which is pure. The form of [NH2][Ti]([OH])([OH])[OH] that is used has NH₃(Ti) and O(Ti) in place of the named form's NH₂(Ti) and OH(Ti), since none was found that is clearly lower by ωB97M-V. Against eight measured equilibria, ωB97M-V's net reactions are 28 kJ/mol (109%) too favourable for the four in which HF replaces a borate's OH, and 6 (47%) off on average for the rest.", "smiles": "OO + [NH2][Ti]([OH])([OH])[OH] >> N + O[O][Ti]([OH])([OH])[OH]", "free_energy_at_25_C_kJ_per_mol": {"ωB97M-V": -15.9, "PBE0-D3(BJ)": -13.8, "r²SCAN-D4": -28.0, "LC-ωPBE-D3(BJ)": -6.2, "CCSD(T)": 12.2, "ωB97M-V in C-PCM": -28.2}, "energy_without_thermal_terms_by_ωB97M-V_kJ_per_mol": -8.0}, "other_saddles_or_held_points": {"about": "These are the structures' own B3LYP-D4 energies, with no thermal terms, above the reactants' complex. None is on the paths above.", "list": [{"between": ["the products' complex", "intermediate 2"], "is_a_saddle": true, "energy_kJ_per_mol": 25.4, "changing_bonds_ang": ["Ti–N 3.07"]}, {"between": ["the reactants' complex", "intermediate 2"], "is_a_saddle": true, "energy_kJ_per_mol": 37.6, "changing_bonds_ang": ["Ti–O 2.48", "O–H 1.19", "O–H 1.23", "O–H 1.58"]}]}, "starts_in_the_search": 30628, "series": ["M(OH)₃–NH₂, in which what changes is the element M", "Ti(OH)₃–NH₂ with each etchant"], "structures_ang": {"the separate cluster": ["N -1.482 -0.209 -0.173", "Ti 0.595 0.201 0.164", "O 1.328 -1.331 0.908", "O 0.614 1.493 1.204", "O 1.339 0.599 -1.489", "H -1.970 0.594 -0.584", "H -1.625 -1.001 -0.810", "H 1.581 -1.404 1.841", "H -1.974 -0.436 0.698", "H 1.593 1.494 -1.760"], "the reactants' complex": ["O 0.876 0.896 -1.231", "Ti 1.169 -0.182 0.319", "O 0.156 0.828 1.624", "O 2.750 0.084 0.738", "N 1.595 -1.924 -1.031", "O -2.720 1.126 0.238", "O -2.231 1.852 1.387", "O 0.909 -1.971 1.700", "O -1.117 -1.089 -0.041", "O -1.377 2.225 -1.762", "H 1.644 1.302 -1.659", "H 0.661 1.276 2.318", "H -1.305 1.461 1.516", "H 0.772 -2.288 -1.518", "H 2.013 -2.711 -0.529", "H 1.060 -1.744 2.631", "H 2.262 -1.648 -1.756", "H -0.026 -2.234 1.648", "H -0.507 1.765 -1.586", "H -1.327 -1.455 -0.913", "H -1.762 -0.352 0.087", "H -2.296 1.613 -0.532", "H -1.197 3.170 -1.647"], "held point 1": ["O -0.300 2.001 1.226", "Ti 0.983 1.118 0.130", "O 1.679 -0.234 -1.451", "O 2.327 2.081 0.097", "N -0.298 1.642 -1.575", "O -1.773 -1.255 0.179", "O -0.815 -2.083 0.877", "O 1.157 -0.392 1.311", "O 0.461 -2.609 -1.536", "O -2.438 0.601 1.980", "H -0.224 2.942 1.441", "H 1.244 -1.136 -1.497", "H 0.010 -2.628 -0.661", "H -0.742 2.557 -1.463", "H 0.192 1.644 -2.473", "H -2.315 0.317 2.898", "H -0.052 -1.446 1.076", "H 1.994 -0.879 1.336", "H -2.088 -0.624 0.890", "H -1.654 1.185 1.776", "H 1.080 -3.354 -1.522", "H 2.631 -0.407 -1.385", "H -1.057 0.957 -1.656"], "intermediate 1": ["O 0.493 1.780 1.465", "Ti 0.888 0.955 -0.216", "O 0.546 -0.263 -2.014", "O 1.949 1.982 -0.963", "N -1.039 1.775 -0.956", "O -0.895 -0.826 0.568", "O -0.140 -1.993 0.959", "O 1.906 -0.529 0.512", "O -0.009 -2.862 -1.655", "O -1.433 0.531 2.781", "H 0.744 2.702 1.619", "H 0.335 -1.234 -1.921", "H -0.145 -2.772 -0.684", "H -1.220 2.713 -0.590", "H -1.071 1.836 -1.976", "H -0.692 1.107 2.438", "H 0.799 -1.613 0.874", "H 2.697 -0.845 0.052", "H -1.185 -0.440 1.447", "H -1.095 0.132 3.597", "H -0.872 -3.123 -2.013", "H 1.271 -0.204 -2.654", "H -1.831 1.192 -0.672"], "saddle 1": ["O -2.174 -1.696 -0.384", "Ti 0.210 1.279 0.367", "O 1.514 1.502 -0.976", "O 0.027 2.755 1.081", "N -1.384 1.479 -1.131", "O 0.355 -1.016 -0.756", "O 1.114 -0.907 -1.983", "O 1.428 0.336 1.718", "O -1.413 0.188 1.337", "O 1.756 -1.949 0.969", "H -2.247 -2.609 -0.066", "H 1.886 2.364 -1.213", "H -1.796 -0.571 0.811", "H -1.415 0.665 -1.751", "H -2.318 1.585 -0.727", "H 2.664 -2.085 0.660", "H 1.454 0.020 -1.891", "H 1.254 0.437 2.666", "H 1.077 -1.563 0.020", "H 1.654 -0.737 1.479", "H -1.183 -0.173 2.209", "H -1.241 -1.603 -0.716", "H -1.221 2.298 -1.722"], "intermediate 2": ["O 0.545 1.246 1.088", "Ti 0.361 -0.188 -0.531", "O 0.662 -1.965 -1.156", "O -0.822 0.486 -1.486", "N -0.827 -1.107 1.100", "O 2.036 0.567 -1.110", "O 2.919 -0.060 -0.132", "O -3.113 1.369 -0.288", "O 3.287 -2.376 -1.471", "O -1.794 2.081 1.979", "H 1.116 1.997 0.864", "H -0.014 -2.427 -1.673", "H 2.292 -2.360 -1.476", "H -1.403 -0.454 1.637", "H -0.221 -1.587 1.771", "H -1.867 3.030 2.157", "H -1.457 -1.817 0.718", "H -3.496 2.085 -0.817", "H -2.320 1.064 -0.798", "H 3.224 -0.875 -0.618", "H 3.551 -2.254 -2.396", "H -2.355 1.914 1.177", "H -0.306 1.630 1.461"], "saddle 2": ["O -1.397 -0.135 -0.496", "Ti -0.367 -0.042 1.104", "O -0.928 -0.535 2.823", "O 0.260 -1.865 0.764", "N -1.905 1.542 1.495", "O 1.577 0.397 0.870", "O 0.696 1.523 1.088", "O 1.496 -2.192 -1.572", "O -0.172 1.425 -2.391", "O 2.115 0.375 -1.490", "H -1.292 -0.981 -0.959", "H -0.598 -1.397 3.119", "H 1.046 -2.143 -0.676", "H -1.718 2.060 2.357", "H -2.834 1.125 1.592", "H 1.327 0.830 -1.910", "H 1.973 -0.605 -1.663", "H -0.275 2.367 -2.186", "H 2.227 -2.819 -1.464", "H -0.707 0.949 -1.704", "H -0.442 -2.530 0.852", "H 1.881 0.425 -0.289", "H -1.962 2.225 0.736"], "intermediate 3": ["O -1.549 -0.620 -0.297", "Ti 0.028 -0.679 -1.340", "O 1.730 -0.114 -0.748", "O -0.283 1.428 -1.698", "N 0.485 -2.381 -0.006", "O 0.033 -2.045 -2.622", "O -0.248 -0.737 -3.178", "O -0.162 2.788 0.568", "O 1.223 0.827 1.858", "O -1.088 -0.641 2.398", "H -1.350 -0.633 1.443", "H 1.493 0.423 1.001", "H 2.080 0.694 -1.155", "H 1.338 -2.867 -0.293", "H 0.629 -2.068 0.958", "H -1.758 -0.108 2.851", "H -0.265 -3.076 0.014", "H -1.096 1.657 -2.175", "H 0.363 3.601 0.516", "H 0.376 2.158 1.117", "H 0.448 0.290 2.145", "H -0.263 1.996 -0.868", "H -2.164 0.106 -0.488"], "saddle 3": ["O 1.466 -0.110 -1.424", "Ti -0.095 -0.770 -0.090", "O 1.227 -0.556 1.255", "O -1.266 -0.018 -1.381", "N -0.081 2.128 0.423", "O 0.214 -2.472 -0.773", "O -0.771 -2.464 0.295", "O -1.554 -0.120 1.376", "O 0.093 0.144 -3.707", "O -0.136 -0.818 3.593", "H 2.294 -0.616 -1.402", "H -0.196 -1.748 3.861", "H -0.007 -0.659 -4.242", "H 0.655 2.106 -0.287", "H 0.347 2.528 1.262", "H -1.256 -0.395 2.282", "H -0.767 2.811 0.092", "H -1.327 0.836 1.311", "H -1.783 0.778 -1.193", "H -0.597 0.073 -2.997", "H 0.531 -0.800 2.860", "H 1.174 -0.058 -2.374", "H 1.836 0.197 1.260"], "the products' complex": ["O -0.153 -2.300 -0.396", "Ti 1.147 -1.315 -1.314", "O 0.258 0.044 -2.208", "O 2.037 -0.394 0.091", "N 0.334 0.800 1.924", "O 1.647 -2.599 -2.604", "O 2.795 -1.908 -1.990", "O -1.935 1.093 -0.849", "O -1.847 -0.883 1.154", "O -0.753 3.092 0.593", "H -0.108 -3.263 -0.285", "H 0.727 0.729 -2.711", "H 2.975 -0.523 0.293", "H -0.497 0.179 1.912", "H 0.050 1.729 1.548", "H 1.063 0.377 1.294", "H -1.184 0.737 -1.379", "H -2.055 0.424 -0.140", "H 0.695 0.896 2.878", "H -2.561 -1.406 1.545", "H -1.292 -1.514 0.626", "H -1.211 2.442 -0.001", "H -0.130 3.563 0.020"]}, "run_times": ["search by a learned potential (OrbMol-v2) plus a model of solvation, 9 runs (10 to 23 atoms): 38 to 1,541 s each on 16 vCPUs (AMD EPYC, Intel Xeon).", "convergence of saddles, with the descents to their ends, by B3LYP-D4 in C-PCM water, in PySCF, 15 runs (23 atoms): 285 to 2,687 s each on 8 vCPUs (AMD EPYC, Intel Xeon).", "relaxation of the lowest candidates by B3LYP-D4 in C-PCM water, in PySCF, 10 runs (23 atoms): 203 to 580 s each on 8 vCPUs (AMD EPYC, Intel Xeon).", "vibrations by B3LYP-D4 in C-PCM water, in PySCF, 13 runs (23 atoms): 386 to 865 s each on 16 vCPUs (AMD EPYC, Intel Xeon).", "def2-TZVPD single points in PySCF, in four functionals in SMD water, and in ωB97M-V also in C-PCM and a vacuum, 23 runs (4 to 23 atoms): 14 to 1,135 s each on 4 vCPUs (AMD EPYC, Intel Xeon).", "search by a learned potential (OrbMol-v2) plus a model of solvation, 4 runs (4 to 10 atoms): 14 to 238 s each on 4 vCPUs (AMD EPYC).", "relaxation of the lowest candidates by B3LYP-D4 in C-PCM water, in PySCF, 5 runs (4 to 13 atoms): 19 to 130 s each on 4 vCPUs (AMD EPYC, Intel Xeon).", "vibrations by B3LYP-D4 in C-PCM water, in PySCF, 5 runs (4 to 13 atoms): 12 to 189 s each on 4 vCPUs (AMD EPYC, Intel Xeon)."]}